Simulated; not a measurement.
{"formula": "BaCaCdCl6", "space_group": "P-31c", "property": "orbital make-up of the electronic states", "method": {"name": "r²SCAN+rVV10, with Löwdin's projections of the states", "program": "our DFT code", "known_error": "In our tests on 61 crystals, our DFT code and VASP agreed within 0.05 eV on a centre and 1 point on a share nine times in ten, but another choice of orbitals often changes a share by 10 to 60% of itself, and typically moves a centre by 0.1 eV, or by 0.3 for an early metal's d and 0.7 for a metal's p."}, "notes": ["Our DFT code projects the states on free atoms' orbitals, made orthogonal by Löwdin's method, and our own script averages over energy, so counts and shares are approximate.", "A shell's centre is the mean energy of the middle 80% of its filled states, over all its element's atoms, and its marks are the means around their 10% and 90% points. Its count includes its share of the bonds, so a formally empty shell has one too.", "In our tests against measurement (in arXiv:1505.05245 and arXiv:2007.11150), r²SCAN put the d states of Zn and Cd 1.6 to 3.2 eV too high.", "Energies are from the valence-band top, and states are counted down to −17 eV. A shell may have gaps between its marks, so its centre is a mean and needn't be a level. Weight in a distant band can pull a mark far out, and the centre too.", "The shares of the highest filled and the lowest empty state are means over any states that are degenerate with them. Those within 0.3 eV can differ, since a flatter band nearby can outweigh that state.", "The empty d shells of Ba and Ca are projected on for the shares, and not for the counts.", "The d shells of Ba and Ca are wide enough to take in part of the neighbours' states, so their weight in the filled states can be too high.", "These states are calculated without spin–orbit coupling, which would split Ba 5p.", "The remaining notes are on the crystal's structure and ground state.", "The gap of a halide in r²SCAN+rVV10 is typically 25 to 35% too narrow, by our tests."], "caution": "Some of these results are doubtful; see the notes after them.", "structure": {"cell": {"a": 6.909, "c": 13.088}, "sites": [["Ba", "2b", 0, 0, 0], ["Ca", "2c", "1/3", "2/3", 0.25], ["Cd", "2d", "2/3", "1/3", 0.25], ["Cl", "12i", 0.01, 0.3693, 0.6341]], "relaxed_in": "r²SCAN+rVV10", "starting_structure": "a calculated one from the Alexandria database"}, "values": {"filled_shells": {"Ba 5p": {"electrons_per_atom": 6.0, "centre_eV": -10.37, "lower_mark_eV": -10.8, "upper_mark_eV": -10.3}, "Cd 4d": {"electrons_per_atom": 10.0, "centre_eV": -6.09, "lower_mark_eV": -6.2, "upper_mark_eV": -5.6}, "Cl 3p": {"electrons_per_atom": 5.8, "centre_eV": -0.94, "lower_mark_eV": -2.2, "upper_mark_eV": -0.1}}, "shares_within_0.3_eV_of_the_valence_band_top_percent": {"Cl 3p": 95, "Cd 4d": 3, "Ba 5d": 1, "the rest": 1}, "shares_within_0.3_eV_of_the_conduction_band_bottom_percent": {"Cl 3p": 13, "Ba 5d": 8, "Ca 3d": 4, "the rest": 75}, "shares_of_the_highest_filled_state_percent": {"Cl 3p": 94, "Cd 4d": 5, "the rest": 1}, "shares_of_the_lowest_empty_state_percent": {"Cl 3p": 10, "Ca 3d": 2, "the rest": 88}}, "ground_state": {"method": "r²SCAN+rVV10", "program": "our DFT code", "energy_above_hull_meV_per_atom": 48, "magnetic_order": "none"}, "notes_on_the_results": {"notes": ["The highest energy at which Ba 5p holds most of the states is −10.31 eV, and the next band begins 4.10 eV above that.", "The rest of the states lies in shells that aren't named, such as most elements' outer s, or in no orbital, as between the atoms. At the conduction-band bottom it is so large that the named shells are a poor description. Most metals' empty p shells aren't projected on, so their neighbours' counts and shares take in part of that weight."]}, "run_times": {"this_property": ["Our DFT code, r²SCAN+rVV10 single point with density of states, 2 runs (18 atoms, 75 k-points, 500-point k-mesh for the density of states): 26 to 46 s each on 16 vCPUs (Intel Xeon).", "Of these, the runs added for the analysis of the shells (methods run: r²SCAN+rVV10) used 6.9 vCPU-minutes.", "Of these, the runs added for the analysis of the band edges (methods run: r²SCAN+rVV10) used 12 vCPU-minutes.", "A calculation may also rest on runs that weren't added for it."]}}